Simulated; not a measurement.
{"formula": "C12H12DyNaO12", "space_group": "C222_1", "property": "dielectric response", "method": {"name": "r²SCAN perturbation theory for the field, on the structure from r²SCAN+rVV10, at 0 K", "program": "our DFT code", "known_error": "In our tests against measurements, in r²SCAN, electronic permittivities of main-group and closed-shell compounds were typically 4% too high (65 crystals); in oxides with 4f in the core, three electronic ones were within 7%, but no tested crystal was molecular or hydrogen-bonded."}, "notes": ["The indices and the reflectance, at normal incidence, hold well below the gap and above the vibrations, and the polarisability is by Clausius and Mossotti's relation. A single permittivity is a mean over directions, and the single index and the reflectance follow from the mean electronic permittivity. The principal indices are listed lowest first, and the birefringence is their spread.", "Tensors have x along a and y in the plane of a and b, and a Born tensor is that of the atom at its site's listed position, with a row for each direction of the field. An element's sites are numbered in the structure's order.", "The remaining notes are on the crystal's structure and ground state.", "Dy is calculated as trivalent, with its 4f electrons held in the core, so their moment and levels are left out. Its PAW file is pslibrary's, regenerated with an added f projector that was set by agreement with VASP.", "The gap in r²SCAN+rVV10 is usually too narrow, but the 4f levels that are left out, above all Pr's and Tb's, can really lie inside a wide gap, and make the real one narrower still."], "values": {"static_permittivity": null, "electronic_permittivity": 2.61, "ionic_permittivity": null, "refractive_index": 1.61, "principal_refractive_indices": [1.533, 1.579, 1.725], "birefringence": 0.192, "reflectance_below_the_gap": 0.055, "electronic_polarisability_Å3_per_formula_unit": 31.6, "static_permittivity_tensor": null, "electronic_permittivity_tensor": [[2.49, 0, 0], [0, 2.98, 0], [0, 0, 2.35]], "born_charges_e": [{"site": "Na", "mean": 1.22, "tensor": [[1.32, 0, 0], [0, 1.33, 0], [0.04, 0, 1.01]]}, {"site": "Dy", "mean": 3.97, "tensor": [[3.41, 0, -0.04], [0, 4.35, 0], [-0.14, 0, 4.15]]}, {"site": "H1", "mean": 0.85, "tensor": [[0.28, 0, 0.03], [0.3, 1.79, -0.72], [-0.05, -0.49, 0.48]]}, {"site": "H2", "mean": 0.56, "tensor": [[0.93, -0.05, -0.23], [-0.08, 0.35, 0.03], [-0.2, 0.02, 0.39]]}, {"site": "H3", "mean": 0.47, "tensor": [[0.67, -0.04, 0.18], [-0.07, 0.37, -0.05], [0.11, -0.03, 0.37]]}, {"site": "H4", "mean": 0.09, "tensor": [[0.02, 0.07, 0.02], [0.07, 0.08, 0.01], [0.01, 0, 0.17]]}, {"site": "H5", "mean": 0.14, "tensor": [[0.09, 0.04, -0.01], [0.04, 0.12, 0.01], [-0.01, 0, 0.2]]}, {"site": "H6", "mean": 0.09, "tensor": [[0.14, -0.07, -0.06], [-0.08, 0.05, -0.06], [-0.06, 0.03, 0.08]]}, {"site": "C1", "mean": 1.86, "tensor": [[2.26, 0, 0.49], [0, 2.85, 0], [0.68, 0, 0.47]]}, {"site": "C2", "mean": -0.28, "tensor": [[0, 0, -0.04], [0, -0.85, 0], [-0.03, 0, 0]]}, {"site": "C3", "mean": -0.34, "tensor": [[0.02, 0, 0], [0, -0.97, 0], [0.02, 0, -0.07]]}, {"site": "C4", "mean": 1.82, "tensor": [[1.86, 0, -0.05], [0, 3.26, 0], [-0.01, 0, 0.35]]}, {"site": "C5", "mean": 0.43, "tensor": [[0.28, 0.07, 0.12], [0.28, 0.58, 0.95], [0.06, 0.74, 0.43]]}, {"site": "C6", "mean": 1.85, "tensor": [[1.05, -1.02, -0.88], [-0.71, 1.9, 0.56], [-0.9, 0.13, 2.6]]}, {"site": "C7", "mean": -0.05, "tensor": [[-0.01, -0.28, 0], [0.07, -0.02, 0.01], [0.01, 0.01, -0.13]]}, {"site": "C8", "mean": -0.05, "tensor": [[0.02, -0.31, 0.02], [0.01, -0.08, 0.05], [0, -0.03, -0.1]]}, {"site": "O1", "mean": -0.97, "tensor": [[-1.32, -0.01, 0.04], [0.01, -0.85, 0.07], [0.04, 0.07, -0.74]]}, {"site": "O2", "mean": -1.49, "tensor": [[-0.98, 0.29, 0.58], [0.28, -1.13, -0.56], [0.52, -0.2, -2.37]]}, {"site": "O3", "mean": -1.39, "tensor": [[-0.57, 0.03, -0.03], [-0.19, -2.04, -0.06], [0.12, -0.09, -1.56]]}, {"site": "O4", "mean": -1.56, "tensor": [[-1.89, 0.61, -0.24], [0.47, -1.97, 0.41], [-0.33, 0.35, -0.82]]}, {"site": "O5", "mean": -1.44, "tensor": [[-1.44, 0.43, -0.05], [0.39, -2.28, 0.03], [-0.01, 0, -0.59]]}, {"site": "O6", "mean": -1.65, "tensor": [[-1.73, 1.0, 0.49], [0.84, -1.87, -0.52], [0.6, -0.7, -1.36]]}], "infrared_active_frequencies_cm-1": null, "permittivity_that_each_adds": null, "other_optical_frequencies_cm-1": null, "highest_polar_longitudinal_frequency_cm-1": null}, "structure": {"cell": {"a": 6.783, "b": 30.281, "c": 7.385}, "sites": [["Na", "4b", 0, 0.1418, 0.25], ["Dy", "4b", 0, 0.6955, 0.25], ["H", "8c", 0.1106, 0.3497, 0.3838], ["H", "8c", 0.1082, 0.0985, 0.9119], ["H", "8c", 0.1201, 0.1037, 0.5958], ["H", "8c", 0.1846, 0.0305, 0.7618], ["H", "8c", 0.1845, 0.0516, 0.2425], ["H", "8c", 0.223, 0.2914, 0.2285], ["C", "4b", 0, 0.4153, 0.25], ["C", "4b", 0, 0.4645, 0.25], ["C", "4b", 0, 0.5563, 0.25], ["C", "4b", 0, 0.6052, 0.25], ["C", "8c", 0.0917, 0.2866, 0.3122], ["C", "8c", 0.1085, 0.2432, 0.4128], ["C", "8c", 0.1785, 0.4667, 0.7453], ["C", "8c", 0.178, 0.4877, 0.2564], ["O", "8c", 0.0096, 0.1007, 0.5138], ["O", "8c", 0.043, 0.2419, 0.5709], ["O", "8c", 0.0773, 0.3207, 0.4437], ["O", "8c", 0.1595, 0.395, 0.284], ["O", "8c", 0.1617, 0.3737, 0.7545], ["O", "8c", 0.1835, 0.2105, 0.3315]], "relaxed_in": "r²SCAN+rVV10", "starting_structure": "a measured one from the Crystallography Open Database"}, "ground_state": {"method": "r²SCAN+rVV10", "program": "our DFT code", "energy_above_hull_meV_per_atom": 133, "magnetic_order_without_4f_moments": "none"}, "notes_on_the_results": {"notes": ["Light that passes straight through the layers has indices of 1.533 and 1.579, which differ by 0.046.", "The run for the vibrations at Γ was stopped at our time limit, so neither they nor the static permittivity are given.", "The structure's stability wasn't calculated."]}, "run_times": {"this_property": ["Our DFT code, r²SCAN+rVV10 finite-difference Γ-point phonons with their ground state, unfinished (76 atoms, 15 k-points): 5.0 h on 16 vCPUs (Intel Xeon).", "Our DFT code, r²SCAN DFPT permittivity and Born charges with their ground state (76 atoms, 15 k-points): 4.7 min on 16 vCPUs (AMD EPYC).", "Together these used 81 vCPU-hours."]}}